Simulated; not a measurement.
{"formula": "KAu(IO3)4", "space_group": "C2", "property": "point defect", "of": {"defect": "Ho on Au's site"}, "method": {"name": "r²SCAN supercell at one k-point, searched from several starting structures in PBEsol, corrected for its size, and set against HSE06's band edges, with the 4f electrons of Ho held in the core, as many as Ho³⁺ has", "program": "VASP 6.6.1, with our DFT code for the band edges and the permittivity, and pydefect 0.10.1 for the correction", "known_error": "This sort of defect wasn't checked systematically, but donors' levels deeper than 0.1 eV were 0.4 eV from measured ones on average, and anion vacancies' 0.6 eV; any level at which the 4f shell of Ho gains or loses an electron is missing, and so is any charge that needs one; formation energies were 0.5 eV off for Schottky and Frenkel pairs, nearly all in halides, and a like calculation of neutral oxygen vacancies was 0.8 eV off."}, "notes": ["Charges from +2 to −2 were calculated, in a supercell of 72 atoms whose images lie 10.0 Å apart. There, at one mean-value k-point, away from Γ, VASP relaxed 16 defect structures with PBEsol, and then, with r²SCAN, the best at each charge that the defect held. A relaxation stops, often at its first step in the second functional, once it is predicted to gain under 4 meV more in the first or 8 meV in the second, and that gain is counted. One that runs out of steps may have up to 50 meV left. The size correction (after Kumagai and Oba) uses a static permittivity of 6.8 to 11.2 by axis.", "An electron that might trap itself beside it wasn't sought. This Ho has no valence electron left to give once the defect's charge is 0, so at +2 the further holes are on the host's atoms. Only the nearest neighbours are listed, so longer bonds may be left out.", "The remaining notes are on the crystal's structure and ground state.", "In our tests on compounds of Rh, Ir, Pd, Pt or Au with oxygen or a halogen, the gap in r²SCAN was typically 30 to 50% narrower than HSE06's, which may itself be too wide."], "caution": "Some of these results are doubtful; see the notes after them.", "structure": {"cell": {"a": 13.477, "b": 5.485, "c": 8.373, "beta": 108.96}, "sites": [["K", "2a", 0, -0.008, 0], ["Au", "2b", 0, 0.8187, 0.5], ["I", "4c", 0.1533, 0.506, 0.3423], ["I", "4c", 0.1786, 0.5553, 0.8341], ["O", "4c", 0.0263, 0.4297, 0.1983], ["O", "4c", 0.1029, 0.8366, 0.7308], ["O", "4c", 0.1177, 0.82, 0.4043], ["O", "4c", 0.15, 0.3466, 0.5291], ["O", "4c", 0.1984, 0.1473, 0.1888], ["O", "4c", 0.1962, 0.6819, 0.0409]], "relaxed_in": "r²SCAN", "starting_structure": "a calculated one from the Materials Project"}, "values": {"stable_charges": null, "transition_levels": null, "formation_energy_with_fermi_level_at_valence_band_top_eV": null, "formation_energy_with_fermi_level_in_mid_gap_eV": null}, "ground_state": {"method": "r²SCAN", "program": "our DFT code", "energy_above_hull_meV_per_atom": 0, "magnetic_order": "none"}, "notes_on_the_results": {"notes": ["The band edges are HSE06's, by our DFT code, 3.7 eV apart. Aligned by the mean electrostatic potential, HSE06's valence-band top lies 0.69 eV below r²SCAN's, and its conduction-band bottom 0.44 eV above r²SCAN's, whose gap is 2.61 eV with the supercell's settings. These values leave out spin–orbit coupling, which widens the ground state's gap by 0.02 eV. Unless it is said below, a deep level stays put while those edges move, so its depth changes by that edge's shift.", "The defect's levels aren't settled, since at a charge of −2 the whole cell rearranged. Started from the same rearrangement, the perfect supercell gains nothing that matters in PBEsol, so the rearrangement is the defect's own, and reaches too far for this cell.", "The study goes on without counting those runs of the defect, so none of the numbers below is settled. That leaves no calculated state at a charge of −2, though one there may be stable. It may lie far lower, so any formation energy below may be far too high, and any charge beyond those that were calculated is a guess. As the Fermi level rises through the gap, the defect's charge goes from +2 to +1, then 0, then −1. (+2/+1) isn't settled: it comes out 0.59 eV above the valence-band top and 3.15 eV below the conduction-band bottom, but would move towards the trapped hole's level by as much as that one is too deep. The crossing (+2/0) doesn't depend on that, and lies 0.79 eV above the valence-band top. (+1/0) lies 1.00 eV above the valence-band top and 2.74 eV below the conduction-band bottom: its hole traps itself on a pair of O that were 2.74 Å apart. That comes from the closed shell's own orbital, counted from the band edge, which avoids the self-interaction that spreads such a carrier. This level moves with that edge, so HSE06's shift is no part of its depth. This study doesn't try the perfect crystal, which may trap a hole as deeply by itself. (0/−1) lies 2.78 eV above the valence-band top and 0.95 eV below the conduction-band bottom.", "At a charge of 0, it has 6 O at 2.19 to 2.42 Å, where Au had 4 O at 1.99 Å, and lies 1.1 Å off the site. At a charge of −1, with one unpaired electron and 54% of the atoms' spin on one Au, it has 6 O at 2.20 to 2.37 Å, where Au had 4 O at 1.99 Å, and lies 1.1 Å off the site. At a charge of +2, it has 5 O at 2.12 to 2.46 Å, where Au had 4 O at 1.99 Å (of which 1 O is now 2.59 Å away), and lies 1.3 Å off the site, and one O atom has moved 1.1 Å off its site, and two O have formed a bond of 1.46 Å. At a charge of +1 the defect has the trapped hole. It is shared by two O, which close from 2.74 to 2.30 Å and hold 48% and 42% of its orbital.", "Formation energy, not settled: 1.16 eV with the Fermi level in mid-gap (−0.42 eV at the valence-band top and 0.21 eV at the conduction-band bottom), with chemical potentials, counted from the elements at 0 K, of −11.36 eV for Ho and −0.36 eV for Au, in equilibrium with solid K₂Au(IO₃)₅ from the Materials Project, solid Au₂O₃ from the Materials Project and solid HoI₃O₉ from the Materials Project. By these energies the crystal can't form from I₂ and O₂ at 1000 K and 1 bar (−1.06 eV for I and −1.10 eV for O), so the growth that needs the least of those gases is taken, whether or not it is the best. Where the energy is below zero, the defect would form until it had moved the Fermi level.", "At a charge of +1 the defect can capture an electron from the conduction-band bottom, which frees 2.74 eV. Its luminescence isn't settled, since its levels aren't, so these numbers are only for information. The atoms then move, by 6.2 amu^½ Å in mass-weighted distance, and give 1.51 eV to phonons, so the emission peaks at 1.23 eV. Of that relaxation, 0.24 eV is the correction for the cell's size, mostly for the ions' polarisation beyond it. The motion and its forces are only those within the cell. By the forces that set off that motion, the phonons' mean energy is 45 meV, and so the Huang–Rhys factor is 34. That makes the band 0.61 eV wide at half its height in the cold, and 0.73 eV at 300 K. The two states' parabolas cross 0.25 eV up, which is the classical barrier to capture without light. Any error in HSE06's gap passes into these energies.", "At a charge of −2 at least one starting structure didn't settle, or rearranged the whole cell, and is left out. The 4f electrons of Ho are held in the core, so any band edge, level or trapping that they would bring is left out.", "These further numbers aren't settled. A state at a charge of −2 isn't counted, since the whole cell rearranged. If it is counted, then by r²SCAN's own states, at +2, +1, 0, −1 and −2, without the trapped one, (−1/−2) lies 0.58 eV below the conduction-band bottom.", "Another form of this crystal is 2 meV per atom lower, so this one may be unstable to a distortion that this supercell can't hold."]}, "run_times": {"this_property": ["Our DFT code, r²SCAN single point (18 atoms, 36 k-points): 22 s on 4 vCPUs (Intel Xeon).", "Our DFT code, HSE06 single point with band energies (18 atoms, 36 k-points, bands at 3 k-points): 4.1 min on 16 vCPUs (Intel Xeon).", "Our DFT code, r²SCAN single point with band energies (18 atoms, 72 k-points, bands at 4 k-points): 38 s on 4 vCPUs (Intel Xeon).", "Our DFT code, r²SCAN DFPT Γ-point phonons, permittivity and Born charges with their ground state (18 atoms, 50 k-points, further k-points of its own for the field's response): 96 s on 16 vCPUs (Intel Xeon).", "pydefect, finite-size charge corrections, 19 runs: 2 to 5 s each on 4 vCPUs, summing to 60 s.", "Its runs, timed or not, include those on the perfect crystal, and any on an element, but not those behind its hull of competing phases."]}}